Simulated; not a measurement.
{"material": "amorphous Zr₅₅Hf₃₃Al₁₂ oxynitride with 36% N", "family": "amorphous high-κ oxides", "design": {"base": "Zr", "second": "Hf", "second_percent": 33, "third": "Al", "third_percent": 12, "fourth": null, "fourth_percent": 0, "nitrogen": 36}, "nominal_atomic_percent": {"Al": 4.54, "Hf": 12.48, "N": 22.38, "O": 39.79, "Zr": 20.8}, "method": "One cell of this glass, which learned potentials quenched from the melt and DFT then relaxed. One cell's values scatter about the glass's. Springs kept the hot anions from pairing. So fast a quench leaves more disorder than a real glass has, and the composition may really crystallise or unmix. VASP then calculated the cells in r²SCAN+rVV10 at one k-point, without spin. A cell counts as relaxed if no force is over 0.15 eV/Å. A learned potential proposes how the ions follow a strain or a field, and directions in which it slides are pinned. That can leave one cell's modulus a fifth too high. The moduli are Voigt's averages, an upper bound. Neighbours are counted within 1.32 times the cation's usual distance to its three nearest anions, and their means are over the cations. The mean bond length averages each kind of bond's median. The formation energy is from the elements' crystals and molecules, whose runs had their own cutoff and k-meshes, with no correction. The electrons' responses are plain r²SCAN's. The spectrum is of independent electrons on a finer mesh, with the empty bands raised by HSE06's shift. Tauc's line is fitted where α is 30,000 to 200,000 per cm, and no gap is given where it ends well below the cells' lowest transitions. The index is at 633 nm, from ε∞ in a finite field, with that spectrum's dispersion.", "check_against_measurements": {"summary": "Against measurements on dense films and bulk glasses of oxides and oxynitrides, this method's mean error, and its root-mean-square error in a change, were: density 1% low and 5% (45 cases); Young's modulus 18% low and 21% (29 cases); index 1% high and 3% (34 cases); dielectric constant κ 3% low and 37% (76 cases); Tauc gap 13% low and 23% (31 cases, and 1 with no value). Over amorphous materials of all sorts, they were 1% high and 2% for 50 bond lengths, and 1% high and 13% for 53 coordination numbers. No formation energy or thermal conductivity was compared.", "properties": {"density": {"bar": "met", "least_change_taken_as_resolved": "12%"}, "Young's modulus": {"bar": "missed, with an error in a change of 21% (23% among films), against a bar of 11% and 64% for predicting no change", "least_change_taken_as_resolved": "26%"}, "refractive index": {"bar": "missed, with an error in a change of 4.1% among films, against a bar of 3.5% and 19% for predicting no change", "least_change_taken_as_resolved": "7%"}, "dielectric constant κ": {"bar": "missed, with an error in a change of 37% (45% among films), against a bar of 15% and 90% for predicting no change", "least_change_taken_as_resolved": "57%"}, "Tauc gap": {"bar": "missed, with an error in a change of 23%, against a bar of 9% and 39% for predicting no change", "least_change_taken_as_resolved": "26%"}, "mean bond length": {"bar": "missed, with an error in a change of 2.7% among films, against a bar of 2% and 22% for predicting no change", "least_change_taken_as_resolved": "4%"}, "mean coordination number": {"bar": "missed, with an error in a change of 13% (15% among films), against a bar of 10% and 69% for predicting no change", "least_change_taken_as_resolved": "17%"}}}, "known_limit": "In the comparison with measurements, five of nine films with much La or Zr had a calculated κ of 1.6 to 1.8 times the measured one, though two of LaLuO₃ had a third too little. So a rise in κ that comes from adding either may not be real.", "atoms_in_the_cell": {"Al": 5, "Hf": 13, "N": 23, "O": 41, "Zr": 21}, "density_g_per_cm3": 6.707, "youngs_modulus_gpa": 155.766, "mean_coordination": 5.667, "mean_bond_length_angstrom": 2.109, "formation_energy_ev_per_atom": -2.855, "bulk_modulus_gpa": 137.653, "shear_modulus_gpa": 59.389, "failures": [], "structure_from_the_learned_potential": {"cubic_cell_side_angstrom": 10.982, "positions_angstrom": {"Al": [[4.166, 9.96, 5.876], [8.701, 3.908, 6.392], [1.998, 1.079, 6.956], [8.249, 5.918, 3.662], [4.949, 10.733, 8.188]], "Hf": [[3.387, 7.005, 5.102], [7.561, 6.244, 8.866], [0.706, 3.451, 4.962], [9.412, 8.613, 8.332], [6.59, 1.045, 6.071], [3.666, 3.855, 6.686], [8.709, 9.371, 3.453], [3.352, 3.524, 10.028], [4.37, 0.445, 0.181], [6.151, 0.263, 2.894], [3.209, 4.515, 2.231], [0.307, 6.253, 5.984], [1.533, 9.611, 3.823]], "N": [[5.809, 10.039, 6.705], [10.4, 2.667, 9.532], [5.505, 2.997, 6.337], [4.27, 3.519, 3.673], [3.619, 6.511, 3.051], [4.256, 5.758, 6.445], [1.71, 5.588, 1.246], [8.265, 2.142, 6.958], [6.305, 10.62, 0.836], [4.642, 9.946, 9.753], [8.287, 4.271, 4.561], [10.498, 4.373, 6.669], [6.527, 5.708, 2.902], [0.555, 9.275, 9.01], [7.213, 6.714, 0.048], [6.803, 1.956, 4.057], [4.553, 4.427, 8.648], [10.282, 2.844, 1.708], [7.815, 7.716, 7.438], [0.335, 7.781, 0.427], [10.514, 9.914, 4.03], [2.333, 2.331, 5.639], [9.572, 6.813, 9.348]], "O": [[9.315, 6.125, 2.272], [5.662, 7.256, 8.991], [1.981, 9.113, 1.947], [8.144, 9.365, 9.967], [4.774, 0.451, 4.812], [6.021, 1.161, 8.127], [10.595, 0.147, 0.662], [4.373, 0.898, 2.205], [3.456, 8.331, 6.926], [0.221, 1.496, 7.253], [3.438, 9.209, 4.468], [7.658, 3.435, 1.61], [2.285, 0.291, 0.225], [10.17, 5.119, 0.134], [4.794, 2.105, 10.188], [6.49, 9.348, 3.413], [1.434, 7.735, 4.988], [1.529, 3.417, 3.08], [9.423, 10.511, 7.471], [4.475, 4.665, 0.605], [10.222, 1.983, 4.58], [1.489, 6.706, 7.744], [7.532, 4.71, 7.504], [2.534, 2.484, 8.249], [7.343, 4.184, 10.026], [10.947, 5.317, 4.145], [8.775, 8.936, 1.523], [1.232, 10.526, 5.981], [8.3, 0.418, 2.542], [8.232, 1.427, 10.236], [8.093, 10.476, 5.21], [1.741, 0.652, 3.162], [8.308, 7.575, 4.373], [1.653, 4.616, 9.477], [2.805, 7.147, 10.08], [2.519, 2.86, 0.845], [1.983, 5.023, 5.673], [4.779, 8.042, 1.102], [5.427, 7.566, 5.012], [3.375, 10.953, 7.261], [10.546, 8.063, 6.681]], "Zr": [[0.598, 3.421, 8.208], [8.315, 10.783, 0.492], [0.037, 4.884, 2.085], [1.044, 1.625, 1.503], [5.512, 7.462, 2.964], [10.158, 0.174, 5.618], [3.416, 1.718, 3.949], [9.284, 1.274, 8.457], [6.088, 3.872, 4.521], [3.936, 6.623, 8.257], [6.971, 8.576, 5.889], [9.141, 3.34, 10.973], [1.431, 8.822, 7.282], [6.018, 8.711, 10.583], [0.735, 6.48, 9.86], [0.877, 9.74, 10.979], [6.237, 3.18, 8.432], [9.236, 7.195, 0.492], [6.474, 4.996, 0.893], [2.7, 7.373, 1.174], [8.652, 2.526, 3.233]]}}, "structure_relaxed_by_dft": {"cubic_cell_side_angstrom": 10.982, "positions_angstrom": {"Al": [[4.183, 9.919, 5.901], [8.729, 3.867, 6.379], [2.023, 1.068, 6.983], [8.229, 5.92, 3.66], [5.006, 10.77, 8.204]], "Hf": [[3.362, 6.971, 5.098], [7.552, 6.208, 8.875], [0.74, 3.494, 4.89], [9.376, 8.616, 8.327], [6.639, 1.007, 6.07], [3.669, 3.862, 6.659], [8.723, 9.398, 3.467], [3.298, 3.546, 10.034], [4.369, 0.493, 0.186], [6.15, 0.265, 2.911], [3.248, 4.51, 2.251], [0.285, 6.261, 5.947], [1.523, 9.618, 3.857]], "N": [[5.833, 10.011, 6.73], [10.213, 2.821, 9.364], [5.507, 2.949, 6.409], [4.22, 3.566, 3.819], [3.59, 6.521, 3.032], [4.314, 5.765, 6.441], [1.773, 5.529, 1.195], [8.399, 2.049, 6.785], [6.283, 10.618, 0.852], [4.624, 9.984, 9.762], [8.273, 4.286, 4.574], [10.531, 4.353, 6.591], [6.487, 5.702, 2.935], [0.51, 9.255, 9.016], [7.198, 6.731, 0.057], [6.787, 1.984, 4.062], [4.513, 4.458, 8.645], [10.288, 2.857, 1.686], [7.808, 7.667, 7.427], [0.361, 7.733, 0.451], [10.504, 9.983, 4.081], [2.297, 2.355, 5.667], [9.543, 6.805, 9.352]], "O": [[9.257, 6.062, 2.24], [5.672, 7.278, 8.986], [1.916, 9.105, 1.975], [8.134, 9.379, 9.961], [4.834, 0.402, 4.798], [6.22, 1.115, 8.164], [10.595, 0.159, 0.64], [4.412, 1.01, 2.207], [3.441, 8.331, 6.92], [0.244, 1.409, 7.354], [3.433, 9.218, 4.474], [7.655, 3.443, 1.625], [2.295, 0.236, 0.273], [10.188, 5.14, 0.119], [4.775, 2.108, 10.087], [6.501, 9.328, 3.404], [1.415, 7.76, 5.005], [1.547, 3.418, 3.015], [9.388, 10.483, 7.462], [4.495, 4.603, 0.624], [10.276, 2.034, 4.543], [1.473, 6.683, 7.718], [7.58, 4.615, 7.552], [2.544, 2.48, 8.267], [7.296, 4.197, 10.052], [10.959, 5.353, 4.085], [8.833, 8.951, 1.532], [1.253, 10.533, 6.001], [8.283, 0.431, 2.546], [8.246, 1.447, 10.296], [8.06, 10.498, 5.186], [1.788, 0.654, 3.201], [8.343, 7.576, 4.366], [1.602, 4.579, 9.462], [2.776, 7.153, 10.057], [2.559, 2.78, 0.82], [2.012, 5.086, 5.602], [4.74, 8.058, 1.088], [5.397, 7.57, 4.994], [3.454, 0.029, 7.244], [10.526, 8.043, 6.695]], "Zr": [[0.593, 3.391, 8.134], [8.316, 10.781, 0.511], [0.056, 4.898, 2.042], [1.068, 1.602, 1.537], [5.492, 7.482, 2.949], [10.146, 0.259, 5.66], [3.459, 1.7, 4.008], [9.217, 1.262, 8.455], [6.092, 3.879, 4.587], [3.951, 6.628, 8.27], [6.963, 8.543, 5.88], [9.117, 3.35, 10.974], [1.401, 8.8, 7.275], [5.994, 8.731, 10.584], [0.707, 6.456, 9.833], [0.874, 9.727, 10.976], [6.172, 3.17, 8.494], [9.228, 7.19, 0.501], [6.473, 5.004, 0.93], [2.652, 7.373, 1.168], [8.649, 2.55, 3.237]]}}, "run_times": ["melt and quench on the learned potential PET-MAD-S 1.6 (with VASP's single points, to correct its pressure), 6 runs (98 to 103 atoms): 8,035 to 10,134 s each on 4 vCPUs (AMD EPYC).", "r²SCAN+rVV10 relaxation in VASP, 6 runs (98 to 103 atoms): 451 to 1,927 s each on 16 vCPUs (AMD EPYC, Intel Xeon).", "r²SCAN response to a field in VASP, 4 runs (98 to 103 atoms): 1,530 to 1,889 s each on 16 vCPUs (AMD EPYC, Intel Xeon).", "r²SCAN+rVV10 force constants in VASP, 4 runs (98 to 103 atoms): 444 to 1,410 s each on 16 vCPUs (AMD EPYC, Intel Xeon).", "r²SCAN+rVV10 elastic constants in VASP, 6 runs (98 to 103 atoms): 758 to 2,167 s each on 16 vCPUs (AMD EPYC, Intel Xeon).", "HSE06 levels in VASP, 4 runs (98 to 103 atoms): 196 to 310 s each on 16 vCPUs (AMD EPYC, Intel Xeon).", "r²SCAN optical spectrum in VASP, 4 runs (98 to 103 atoms): 464 to 785 s each on 16 vCPUs (AMD EPYC, Intel Xeon)."]}